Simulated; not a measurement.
{"formula": "Na3PmCl6", "space_group": "R3", "property": "band gap", "method": {"name": "HSE06, without phonons or spin–orbit coupling", "program": "our DFT code"}, "notes": ["Real 4f levels can lie within the gap, and absorb light below it.", "Coordinates of k are in the reciprocal axes of the conventional cell.", "The remaining notes are on the crystal's structure and ground state.", "Pm is calculated as trivalent, with its 4f electrons held in the core, so their moment and levels are left out. Its PAW file is pslibrary's, regenerated with an added f projector that was set by agreement with VASP."], "values": {"band_gap_eV": 6.53, "gap_type": "indirect", "valence_top_at": "Γ", "conduction_bottom_at": "zone-boundary point k = (0, 0.5, 1)", "least_direct_gap_eV": 6.61, "least_direct_gap_at": "zone-boundary point k = (0, 0.5, 1)"}, "structure": {"cell": {"a": 6.952, "c": 18.71}, "sites": [["Na", "3a", 0, 0, 0], ["Na", "3a", 0, 0, 0.2002], ["Na", "3a", 0, 0, 0.4963], ["Pm", "3a", 0, 0, 0.6947], ["Cl", "9b", 0.0305, 0.3526, 0.7662], ["Cl", "9b", 0.0309, 0.6655, 0.2671]], "relaxed_in": "r²SCAN+rVV10", "starting_structure": "a calculated one from the Alexandria database"}, "ground_state": {"method": "r²SCAN+rVV10", "program": "our DFT code", "energy_above_hull_meV_per_atom": 39, "band_gap_eV": 5.64, "magnetic_order_without_4f_moments": "none"}, "notes_on_the_results": {"on_the_method": {"known_error": "In our tests on 19 halides to which it gave over 6 eV, HSE06 was 2 eV narrower than the measured gap on average."}}, "run_times": {"this_property": ["Our DFT code, HSE06 single point with band energies (10 atoms, 25 k-points, bands at 4 k-points): 78 s on 16 vCPUs (Intel Xeon)."]}}